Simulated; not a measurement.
{"formula": "Sc6P3SeS2", "space_group": "C2/m", "property": "electric field gradients and quadrupole couplings", "method": {"name": "r²SCAN", "program": "dft", "known_error": "In our tests on 74 crystals, 83 quadrupole couplings of various elements lay typically 10% from the measured ones, and within 25% four times in five, though small ones can be far off."}, "notes": ["The gradients are for atoms at rest. Vzz is the tensor's principal value of largest size. A coupling is the size of eQVzz/h, for the isotope's tabulated quadrupole moment Q (Stone, IAEA, INDC(NDS)-0833, 2021). A site's number counts its element's sites in the structure's order."], "caution": "Some of these results are doubtful; see the notes after them.", "values": {"sites": {"Sc1": {"Vzz_1e21_V_per_m2": 0.2, "asymmetry": 0.45, "Vzz_axis": "at 50° to its shortest bond (to P)", "isotope": "45Sc", "quadrupole_coupling_size_MHz": 1.07, "highest_NQR_line_MHz": 0.225}, "Sc2": {"Vzz_1e21_V_per_m2": -0.48, "asymmetry": 0.48, "Vzz_axis": "along its bonds to P and Se", "isotope": "45Sc", "quadrupole_coupling_size_MHz": 2.55, "highest_NQR_line_MHz": 0.534}, "Sc3": {"Vzz_1e21_V_per_m2": 0.55, "asymmetry": 0.24, "Vzz_axis": "along a (towards a neighbouring S)", "isotope": "45Sc", "quadrupole_coupling_size_MHz": 2.95, "highest_NQR_line_MHz": 0.627}, "P1": {"Vzz_1e21_V_per_m2": 0.74, "asymmetry": 0.15}, "P2": {"Vzz_1e21_V_per_m2": -0.39, "asymmetry": 0.54}, "Se": {"Vzz_1e21_V_per_m2": 0.64, "asymmetry": 0.8}, "S": {"Vzz_1e21_V_per_m2": 0.14, "asymmetry": 0.96, "isotope": "33S", "quadrupole_coupling_size_MHz": 0.234, "highest_NQR_line_MHz": 0.134}}}, "structure": {"cell": {"a": 16.409, "b": 3.743, "c": 7.543, "beta": 103.8}, "sites": [["Sc", "4i", 0.1646, 0, 0.089], ["Sc", "4i", 0.1726, 0, 0.5788], ["Sc", "4i", 0.4981, 0, 0.7649], ["P", "2a", 0, 0, 0], ["P", "4i", 0.3343, 0, 0.6676], ["Se", "2c", 0, 0, 0.5], ["S", "4i", 0.3327, 0, 0.1663]], "relaxed_in": "r²SCAN", "starting_structure": "a calculated one from the Alexandria database"}, "ground_state": {"method": "r²SCAN", "program": "dft", "energy_above_hull_meV_per_atom": 9, "magnetic_order": "none"}, "notes_on_the_results": {"notes": ["At Sc1, a coarser mesh of k-points changes the gradient by 7%.", "At P1, P2, Se and S, a coarser mesh of k-points may change the gradient by up to a quarter, or by 0.04 × 10²¹ V/m² where it is small.", "Where the asymmetry is near 1, Vzz's sign and axis say little."]}, "run_times": {"this_property": ["r²SCAN single point with electric field gradients, 2 runs (12 atoms): 12 s (450 k-points) and 23 s (972 k-points) on 16 vCPUs (AMD EPYC)."]}}